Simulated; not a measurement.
{"formula": "CoCr(BO3)2", "space_group": "R-3", "property": "Bader charges", "method": {"name": "r²SCAN+U (U = 2.3 eV on Co and 1 eV on Cr), with Bader's analysis of the density", "program": "our DFT code", "known_error": "In our tests on over 100 crystals, our DFT code's and VASP's mean charges of an element differed by 0.01 e in the median, and by about 0.3 e at most, in perchlorates, where our DFT code's match a calculation with all the electrons."}, "notes": ["A Bader charge is not an oxidation state: in a salt it's usually smaller, and in an alloy it also counts how the atoms share the space.", "Our own script averages the atoms' charges, and gives any maximum of the density on a bond between two like atoms of a non-metal or metalloid to those atoms.", "The remaining notes are on the crystal's structure and ground state.", "In our tests on oxides, the gap in r²SCAN with a U missed measured ones by 0.5 eV on average, and was about as often too wide as too narrow.", "r²SCAN+U can choose the wrong magnetic order, or give one to a crystal that really has none."], "structure": {"cell": {"a": 4.525, "c": 14.041}, "sites": [["Co", "3a", 0, 0, 0], ["Cr", "3b", 0, 0, 0.5], ["B", "6c", 0, 0, 0.2535], ["O", "18f", 0.0059, 0.3067, 0.748]], "relaxed_in": "r²SCAN+U (U = 2.3 eV on Co and 1 eV on Cr)", "starting_structure": "a calculated one from the Open Quantum Materials Database"}, "values": {"mean_charges_e": {"Co": 1.63, "Cr": 1.95, "B": 2.43, "O": -1.41}, "mean_basin_volumes_Å3": {"Co": 7.2, "Cr": 7.6, "B": 1.4, "O": 10.9}}, "ground_state": {"method": "r²SCAN+U", "program": "our DFT code", "energy_above_hull_meV_per_atom": 30, "magnetic_order": "antiferromagnetic"}, "run_times": {"this_property": ["Our DFT code, r²SCAN+U single point with Bader charges (20 atoms, 224 k-points, spin-polarised): 2.3 min on 16 vCPUs (AMD EPYC)."]}}